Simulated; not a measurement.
{"reaction": "Mo(OtBu)4 → Mo(OH)(OtBu)3 + Me2C=CH2", "what": "Loss of an alkene from OtBu in tetrakis(tert-butoxo)molybdenum, in the gas", "ligands": {"OtBu": "tert-butoxo", "OH": "hydroxo"}, "about": "Each species is calculated as one uncharged molecule in vacuum, in its lowest form found, whatever its form in a real solid, liquid or vapour. Molecules are chosen to fill series, and some have never been made.", "series": ["Loss of an alkene from OtBu in M(OtBu)4, in the gas", "Loss of an alkene from X in MoX4, in the gas"], "method": {"program": "The DFT code, in Gaussian basis sets, with all electrons and scalar relativity (X2C).", "structures": "Shapes, conformers and spins were searched with the learned potential OrbMol-v2. The lowest few of each spin were then relaxed in PBE0-D3(BJ), which also gave the harmonic vibrations. That used x2c-TZVPPall on C and H, and the energies' basis on other atoms.", "energies": "Single points on those structures, each with a search for lower electronic states, in x2c-TZVPPall (quadruple zeta from K on) with added diffuse functions, and with no counterpoise correction. Open shells are unrestricted, and so is a singlet where that lowers it. Each species has the spin that is lowest in ωB97M-V, which is the main method. ωB97M(2) is a double hybrid. Its second-order term can fail badly for a partly filled d shell, above all in the first row.", "thermal_terms": "An ideal gas at 1 bar, of rigid rotors with PBE0-D3(BJ)'s unscaled harmonic vibrations. The entropy of modes under about 100 cm⁻¹ is damped by Grimme's formula. Only one conformer counts, so entropies and free energies of floppy molecules are rough. All the methods share these terms, and the spin–orbit shift.", "charges_and_bond_orders": "Intrinsic charges and spin populations come from the DFT code's own form of intrinsic atomic orbitals, and bond orders are Wiberg–Mayer indices in similar orbitals.", "spin_orbit_coupling": "Its shift is that of self-consistent two-component PBE0, in a triple-zeta basis with spin–orbit core potentials on heavy atoms. A light degenerate radical has its first-order lowering instead, and a free F, Cl or Br atom has its hydride's shift plus that lowering (an atom's from the DFT code's built-in PBE atom)."}, "check_against_measurements": "This kind of step is unchecked, as the check had no such case. On 16 measured enthalpies of reductive elimination (of H2, CH4, SiH4 or a halogen, mostly from groups 13 and 14), ωB97M-V is off by a mean of 11 kJ/mol (3.7%), and passes the marks that were set beforehand.", "check_of_the_search": "Of 139 random reactions that were searched again, with 2.5 times the effort and other random starts, 0 of 263 species and 2 of 32 saddles came out over 4 kJ/mol lower. The largest fall in a barrier was 41 kJ/mol (13%). The reaction enthalpies moved by a mean of 0.1 kJ/mol (0.04%). That leaves out 1 whose repeat hadn't ended.", "doubts": ["Some of these results are doubtful; see the notes after them."], "products_less_reactants": {"enthalpy_at_298_K_kJ_per_mol": {"ωB97M-V": 69.7, "PBE0-D3(BJ)": 64.6, "r²SCAN-D4": 65.5, "ωB97M(2)": 85.1}, "agreement": "The 4 values agree on its sign. They span 20 kJ/mol, or 29% of ωB97M-V's.", "its_parts_kJ_per_mol": {"ωB97M-V electronic energy": 80.3, "spin–orbit shift": 0.1, "PBE0-D3(BJ) zero-point energy": -13.4, "heating to 298 K": 2.8}, "PBE0-D3(BJ)_entropy_at_298_K_J_per_mol_K": 207, "ωB97M-V_Gibbs_energy_at_1_bar_kJ_per_mol": {"298 K": 8, "500 K": -35, "700 K": -78}, "D3(BJ)_dispersion's_part_of_PBE0's_value_kJ_per_mol": 24.4}, "barrier": {"path": "One step, in the reactant's spin, in which a hydrogen moves from the alkyl group's second carbon to the ligand's donor atom, whose bond to that group breaks. No other mechanism was searched, and one may be faster. No saddle in the product's spin was searched, nor the crossing to it, so the real rate may be higher or lower by powers of ten.", "search": "It's the lowest found in 48 tries with the learned potential OrbMol-v2, refined in ωB97M-V. Only the potential's own saddle, which lies close by, was followed downhill to both sides.", "check_against_measurements": "This kind of step is unchecked, as the check had no such case. A check on 9 measured activation energies (of β-hydride elimination from alkyls of B, Al and Ga, and of the decay of SiH4, Si2H6 and GeH4) missed its marks, as only 5 gave a saddle in PBE0. With ωB97M-V added for such saddles, 9 of the same cases give one, and ωB97M-V is off by a mean of 10 kJ/mol (6.3%), and most on Si2H6, whose saddle lies under its products. Its changes between like molecules are 83% off, and too few are clear for a verdict.", "notes": ["PBE0-D3(BJ) gave no saddle here that could be followed down to both sides, so for this barrier the structures and vibrations of the saddle and the reactants are ωB97M-V's.", "The saddle is a singlet, and leads to products of that spin or to their complex. Reaching the triplet product needs a change of spin, and a saddle in that spin may lie lower."], "from_the_separate_reactants_to_the_saddle_without_tunnelling": {"enthalpy_at_298_K_kJ_per_mol": {"ωB97M-V": 230.8, "PBE0-D3(BJ)": 209.6, "r²SCAN-D4": 167.8, "ωB97M(2)": 227.2}, "agreement": "The 4 values agree on its sign. They span 63 kJ/mol, or 27% of ωB97M-V's.", "its_parts_kJ_per_mol": {"ωB97M-V electronic energy": 248.9, "spin–orbit shift": 0.1, "ωB97M-V zero-point energy": -19.3, "heating to 298 K": 1.1}, "ωB97M-V_entropy_at_298_K_J_per_mol_K": 7, "ωB97M-V_Gibbs_energy_at_1_bar_kJ_per_mol": {"298 K": 229, "500 K": 227, "700 K": 226}, "D3(BJ)_dispersion's_part_of_PBE0's_value_kJ_per_mol": -3.3}, "saddle_in_ωB97M-V_with_PBE0's_charges_and_orders": {"imaginary_wavenumber_cm⁻¹": 786, "breaking": [{"bond": "C–H", "length_Å": 1.191, "order": 0.66}, {"bond": "O–C", "length_Å": 2.458, "order": 0.11}], "forming": [{"bond": "O–H", "length_Å": 1.567, "order": 0.15}], "moving_hydrogen's_intrinsic_charge_e": 0.28, "centre's_intrinsic_charge_e": 1.39, "atoms_Å": "Mo 0.000 0.000 0.000; C -3.871 0.133 -0.775; C -3.234 1.145 -1.631; C -2.603 0.686 -2.887; C -3.264 2.518 -1.294; O -1.197 1.270 -0.263; H -3.104 -0.591 -0.474; H -4.354 0.565 0.096; H -4.602 -0.416 -1.377; H -1.864 1.395 -3.252; H -2.162 -0.301 -2.770; H -3.407 0.621 -3.631; H -4.038 2.832 -0.603; H -3.013 3.222 -2.079; H -2.279 2.334 -0.649; C 1.127 2.663 -2.328; C 1.847 1.339 -2.091; C 3.357 1.546 -2.065; C 1.469 0.325 -3.165; O 1.476 0.850 -0.815; H 1.412 3.384 -1.562; H 1.372 3.074 -3.308; H 0.049 2.513 -2.259; H 3.622 2.238 -1.266; H 3.714 1.951 -3.013; H 3.859 0.597 -1.877; H 1.776 0.675 -4.152; H 1.952 -0.632 -2.966; H 0.390 0.164 -3.168; C -0.692 -3.689 0.544; C -1.059 -2.826 -0.659; C -2.398 -3.271 -1.239; C 0.030 -2.914 -1.722; O -1.210 -1.482 -0.215; H -0.575 -4.734 0.252; H 0.243 -3.335 0.977; H -1.473 -3.623 1.303; H -2.659 -2.663 -2.107; H -3.185 -3.165 -0.490; H -2.361 -4.314 -1.553; H -0.203 -2.260 -2.564; H 0.993 -2.608 -1.310; H 0.121 -3.938 -2.089; C 2.092 -1.937 3.157; C 1.178 -0.794 2.727; C 1.785 0.550 3.116; C -0.208 -0.954 3.346; O 1.078 -0.848 1.312; H 1.659 -2.896 2.870; H 3.062 -1.838 2.671; H 2.238 -1.932 4.238; H 1.918 0.622 4.197; H 1.133 1.361 2.789; H 2.754 0.674 2.631; H -0.149 -0.938 4.435; H -0.654 -1.898 3.033; H -0.860 -0.141 3.023"}}, "rates": {"method": "Transition-state theory for this one path, with no tunnelling or recrossing. It's capped where the step or its reverse would outrun the collisions of hard spheres 5 Å across. No saddle in the product's spin was searched, nor the crossing to it, so the real rate may be higher or lower by powers of ten. It's the forward rate alone, in the high-pressure limit, so a small molecule at a reactor's pressure can be far slower, and a surface far faster. The rates aren't checked against measurements, and an error of 10 kJ/mol changes one 8-fold at 300 °C. The methods share their entropies, whose error can be tenfold too, and isn't in the spread.", "200 °C": {"log10_of_the_rate_per_s": {"ωB97M-V": -12.1, "PBE0-D3(BJ)": -9.8, "r²SCAN-D4": -5.2, "ωB97M(2)": -11.7}, "spread_across_methods_in_powers_of_ten": 6.9, "in_ωB97M-V": {"set_by": "the saddle", "ΔH_kJ_per_mol": 231, "log10_of_the_prefactor_of_exp(−ΔH/RT)_per_s": 13.4}}, "300 °C": {"log10_of_the_rate_per_s": {"ωB97M-V": -7.6, "PBE0-D3(BJ)": -5.6, "r²SCAN-D4": -1.8, "ωB97M(2)": -7.2}, "spread_across_methods_in_powers_of_ten": 5.7, "in_ωB97M-V": {"set_by": "the saddle", "ΔH_kJ_per_mol": 231, "log10_of_the_prefactor_of_exp(−ΔH/RT)_per_s": 13.5}}, "400 °C": {"log10_of_the_rate_per_s": {"ωB97M-V": -4.4, "PBE0-D3(BJ)": -2.7, "r²SCAN-D4": 0.5, "ωB97M(2)": -4.1}, "spread_across_methods_in_powers_of_ten": 4.9, "in_ωB97M-V": {"set_by": "the saddle", "ΔH_kJ_per_mol": 231, "log10_of_the_prefactor_of_exp(−ΔH/RT)_per_s": 13.6}}}, "species": [{"species": "Mo(OtBu)4", "name": "tetrakis(tert-butoxo)molybdenum", "formula": "C16H36MoO4", "spin": "singlet", "spins_tried": ["singlet", "triplet"], "electronic_energies_of_other_low_spins_over_this_one_kJ_per_mol": {"triplet": {"ωB97M-V": 3.7, "PBE0-D3(BJ)": -6.1, "r²SCAN-D4": -3.0, "ωB97M(2)": 15.2}}, "starts_relaxed": {"by the learned potential": 98, "by DFT, until clearly higher": 5}, "in_PBE0-D3(BJ)": {"bonds_to_the_centre": [{"ligand": "OtBu", "count": 4, "distances_Å": {"Mo–O": 1.855}, "bond_order": 0.97, "relaxed_force_constant_N_per_m": 371, "ligand's_intrinsic_charge_e": -0.32}], "angles_degrees": {"O–Mo–O": [95, 96, 144]}, "centre's_charge_e": {"intrinsic": 1.27, "Bader": 2.13}, "dipole_moment_D": 0.09, "highest_filled_level_eV": -4.63, "orbital_gap_eV": 3.87, "zero_point_energy_kJ_per_mol": 1320.9, "entropy_at_298_K_J_per_mol_K": 768, "strongest_harmonic_infrared_bands_[cm⁻¹,km/mol]": [[605, 254], [994, 778], [1002, 409], [1210, 622], [3136, 376]], "atoms_Å": "Mo 0.000 0.000 0.000; C -3.372 1.360 0.485; C -2.383 1.850 -0.561; C -3.085 2.136 -1.878; C -1.639 3.081 -0.068; O -1.457 0.805 -0.818; H -3.874 0.457 0.136; H -2.847 1.123 1.413; H -4.125 2.122 0.697; H -2.363 2.458 -2.629; H -3.583 1.235 -2.242; H -3.832 2.922 -1.755; H -1.102 2.858 0.856; H -2.337 3.898 0.127; H -0.913 3.412 -0.811; C 1.402 2.541 -2.618; C 2.004 1.325 -1.930; C 3.452 1.580 -1.542; C 1.894 0.101 -2.824; O 1.285 1.119 -0.726; H 1.460 3.411 -1.962; H 1.936 2.767 -3.543; H 0.354 2.356 -2.858; H 3.516 2.439 -0.873; H 4.062 1.779 -2.425; H 3.860 0.711 -1.023; H 2.460 0.252 -3.745; H 2.288 -0.781 -2.316; H 0.852 -0.089 -3.087; C -1.301 -3.966 0.257; C -0.338 -3.025 -0.450; C -0.482 -3.138 -1.959; C 1.095 -3.298 -0.021; O -0.707 -1.710 -0.065; H -1.088 -5.004 -0.004; H -1.214 -3.854 1.339; H -2.328 -3.737 -0.030; H 0.197 -2.440 -2.453; H -1.502 -2.896 -2.259; H -0.247 -4.149 -2.297; H 1.777 -2.595 -0.506; H 1.202 -3.181 1.058; H 1.392 -4.312 -0.296; C 1.893 -0.476 3.724; C 0.590 -0.157 3.010; C 0.109 1.241 3.367; C -0.474 -1.193 3.337; O 0.878 -0.203 1.621; H 2.250 -1.465 3.432; H 2.656 0.257 3.460; H 1.754 -0.463 4.807; H -0.074 1.325 4.440; H -0.820 1.465 2.840; H 0.856 1.982 3.080; H -0.706 -1.182 4.404; H -0.129 -2.192 3.067; H -1.391 -0.989 2.780"}}, {"species": "Mo(OH)(OtBu)3", "name": "tris(tert-butoxo)(hydroxo)molybdenum", "formula": "C12H28MoO4", "spin": "triplet", "⟨S²⟩_in_ωB97M-V": 2.006, "spins_tried": ["singlet", "triplet"], "electronic_energies_of_other_low_spins_over_this_one_kJ_per_mol": {"singlet": {"ωB97M-V": 11.6, "PBE0-D3(BJ)": 22.6, "r²SCAN-D4": 18.7, "ωB97M(2)": 1.1}}, "starts_relaxed": {"by the learned potential": 98, "by DFT, until clearly higher": 6}, "in_PBE0-D3(BJ)": {"bonds_to_the_centre": [{"ligand": "OH", "count": 1, "distances_Å": {"Mo–O": 1.939}, "bond_order": 0.88, "relaxed_force_constant_N_per_m": 313, "ligand's_intrinsic_charge_e": -0.43}, {"ligand": "OtBu", "count": 2, "distances_Å": {"Mo–O": 1.875}, "bond_order": 0.92, "relaxed_force_constant_N_per_m": 367, "ligand's_intrinsic_charge_e": -0.37}, {"ligand": "OtBu", "count": 1, "distances_Å": {"Mo–O": 1.896}, "bond_order": 0.87, "relaxed_force_constant_N_per_m": 346, "ligand's_intrinsic_charge_e": -0.38}], "angles_degrees": {"O–Mo–O": [88, 107, 114, 118]}, "centre's_charge_e": {"intrinsic": 1.56, "Bader": 2.23}, "centre's_intrinsic_spin_population": 1.79, "dipole_moment_D": 1.19, "highest_filled_level_eV": -5.03, "orbital_gap_eV": 4.02, "zero_point_energy_kJ_per_mol": 1024.2, "entropy_at_298_K_J_per_mol_K": 685, "strongest_harmonic_infrared_bands_[cm⁻¹,km/mol]": [[614, 165], [958, 466], [960, 311], [1206, 383], [3135, 301]], "atoms_Å": "Mo 0.000 0.000 0.000; O 1.190 1.183 0.972; H 1.955 0.704 1.305; C -0.124 1.740 -3.841; C 0.459 1.769 -2.439; C 0.038 3.029 -1.700; C 1.974 1.645 -2.476; O -0.074 0.623 -1.767; H -1.213 1.792 -3.799; H 0.242 2.585 -4.427; H 0.157 0.817 -4.349; H -1.050 3.087 -1.642; H 0.402 3.918 -2.219; H 0.449 3.032 -0.689; H 2.417 2.479 -3.024; H 2.376 1.648 -1.461; H 2.265 0.715 -2.968; C -0.354 -2.881 -0.723; C 1.025 -2.737 -0.086; C 2.114 -3.003 -1.114; C 1.158 -3.669 1.107; O 1.208 -1.407 0.395; H -0.506 -3.897 -1.091; H -1.145 -2.668 0.001; H -0.462 -2.214 -1.587; H 3.096 -2.859 -0.662; H 2.017 -2.311 -1.953; H 2.052 -4.024 -1.496; H 2.131 -3.531 1.580; H 0.384 -3.452 1.844; H 1.064 -4.712 0.800; C -2.003 2.282 1.654; C -2.184 0.804 1.962; C -3.658 0.445 2.051; C -1.451 0.425 3.238; O -1.654 0.026 0.884; H -0.942 2.527 1.579; H -2.494 2.535 0.712; H -2.440 2.896 2.444; H -4.139 0.996 2.861; H -3.775 -0.623 2.239; H -4.164 0.688 1.116; H -1.860 0.966 4.094; H -0.391 0.670 3.149; H -1.552 -0.645 3.427"}}, {"species": "Me2C=CH2", "name": "isobutene", "formula": "C4H8", "smiles": "C=C(C)C", "spin": "singlet"}], "notes_on_the_results": {"doubts": ["Without the double hybrid the functionals' values of the barrier still span 63 kJ/mol, and no CCSD(T) decides between them.", "The methods disagree on the spin of Mo(OtBu)4: the triplet is lower in PBE0-D3(BJ) and r²SCAN-D4. Every value is for the singlet.", "In ωB97M-V the singlet of Mo(OH)(OtBu)3 is only 12 kJ/mol higher, which is too little to be sure of its spin.", "The DFT code warned of the saddle in ωB97M-V (changed spin), so that method's value is less sure.", "The DFT code warned of the saddle in ωB97M(2) (changed spin), so that method's value is less sure.", "The DFT code warned of the saddle in r²SCAN-D4 (changed spin), so that method's value is less sure."]}, "run_times": ["search over shapes, conformers and spins, with the learned potential OrbMol-v2, 3 runs (12 to 57 atoms): 18 to 1,915 s each on 4 vCPUs (AMD EPYC, Intel Xeon).", "PBE0-D3(BJ) relaxations and vibrations, in the DFT code (57 atoms): 5,426 s on 32 vCPUs (AMD EPYC).", "single points in four functionals, with PBE0's charges and bond orders, in the DFT code, 4 runs (57 atoms): 1,033 to 2,363 s each on 32 vCPUs (AMD EPYC, Intel Xeon).", "PBE0-D3(BJ) relaxations and vibrations, in the DFT code (45 atoms): 10,928 s on 16 vCPUs (AMD EPYC).", "single points in four functionals, with PBE0's charges and bond orders, in the DFT code, 2 runs (45 atoms): 733 to 1,597 s each on 16 vCPUs (AMD EPYC).", "PBE0-D3(BJ) relaxations and vibrations, in the DFT code (12 atoms): 16 s on 4 vCPUs (AMD EPYC).", "single points in four functionals, with PBE0's charges and bond orders, in the DFT code (12 atoms): 53 s on 4 vCPUs (AMD EPYC).", "PBE0 single points without and with spin–orbit coupling, in the DFT code, 4 runs (45 to 57 atoms): 168 to 1,367 s each on 16 vCPUs (AMD EPYC).", "PBE0 single points without and with spin–orbit coupling, in the DFT code (12 atoms): 4 s on 4 vCPUs (AMD EPYC).", "search for the saddle point, with the learned potential OrbMol-v2 (57 atoms): 4,613 s on 4 vCPUs (AMD EPYC).", "PBE0-D3(BJ) saddle search and vibrations, in the DFT code (57 atoms): 1,983 s on 32 vCPUs (AMD EPYC).", "ωB97M-V saddle search, relaxations and vibrations, in the DFT code (57 atoms): 278 s on one H200."]}